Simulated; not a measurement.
{"series": "infrared bands: on amorphous SiO₂ with 4.1 OH per nm²: Hf(NEtMe)₄ loses one NEtMe after another, the first as it arrives from the gas", "what_changes": "the number of ligands already lost", "about": "These values are gathered from the members' own records, and the series may have further members that aren't given here. A pair of members is compared in the methods that have both. The methods disagree on it if two put it in opposite orders, each by more than any stated margin, and it's otherwise too close to tell if one is within that margin. Signs are counted likewise. A percentage is null where the mean size is within the margin. Agreement between methods doesn't show that they're right.", "quantities": [{"quantity": "the harmonic wavenumber of the mean C–H stretch of CH₃ on C, after the step, in cm⁻¹", "methods_and_checks": ["Plane-wave PAW DFT on slabs in VASP 6.6.1, with each method's force constants at its own minimum, for the atoms around the named group alone. In the quantity's name, M stands for an added group's central atom, A for one of the face's own atoms other than C, N, O or a chalcogen, and Hal for a halogen. A mean is over r²SCAN+rVV10's modes of that motion, by our code's assignment, whatever their phase or intensity, so neither it nor a highest mode need be where a member's band peaks. The other methods' modes are matched to those. Anharmonicity, which these values lack, lowers a stretch of H by about 4%, or more if it's hydrogen-bonded. Against 27 measured bands of groups on oxides and nitrides, mostly as powders or films, r²SCAN+rVV10's wavenumbers (with anharmonicity for stretches of H, and otherwise harmonic) are a median 1.5% off, or 27 cm⁻¹, with 11 too high. 25 are within 6%, and the worst is 9% off. Of 24 differences of 20 cm⁻¹ or more between like bands, 19 have the right sign, and their median error is 60%. 2 more measured bands couldn't be matched with a calculated one. 1 hadn't finished, and couldn't turn the verdict. That missed our marks, which were a median of 2.5%, nine in ten within 6%, four signs in five, and differences to 50%."], "members": [{"member": "0", "r²SCAN+rVV10": 3074.0, "rev-vdW-DF2": 2990.0}, {"member": "1", "r²SCAN+rVV10": 3075.0, "rev-vdW-DF2": 2991.0, "PBEsol": 3008.0}, {"member": "2", "r²SCAN+rVV10": 3078.0, "rev-vdW-DF2": 2995.0, "PBEsol": 3012.0}], "agreement": {"margin": 10.0, "all methods": {"on_each_member's_sign": {"agree": 3, "disagree": 0}, "on_each_pair's_order": {"agree": 0, "disagree": 0, "too_close_to_tell": 3}}, "rev-vdW-DF2 against r²SCAN+rVV10": {"on_each_member's_sign": {"agree": 3, "disagree": 0}, "on_each_pair's_order": {"agree": 0, "disagree": 0, "too_close_to_tell": 3}, "mean_difference": -83.7, "mean_absolute_difference_as_percent_of_the_mean_size": 2.7, "mean_absolute_difference_in_changes_between_members_as_percent_of_their_mean_size": null}, "PBEsol against r²SCAN+rVV10": {"on_each_member's_sign": {"agree": 2, "disagree": 0}, "on_each_pair's_order": {"agree": 0, "disagree": 0, "too_close_to_tell": 1}, "mean_difference": -66.5, "mean_absolute_difference_as_percent_of_the_mean_size": 2.2, "mean_absolute_difference_in_changes_between_members_as_percent_of_their_mean_size": null}}}, {"quantity": "the harmonic wavenumber of the mean C–H stretch of CH₂ on C and N, after the step, in cm⁻¹", "methods_and_checks": ["Plane-wave PAW DFT on slabs in VASP 6.6.1, with each method's force constants at its own minimum, for the atoms around the named group alone. In the quantity's name, M stands for an added group's central atom, A for one of the face's own atoms other than C, N, O or a chalcogen, and Hal for a halogen. A mean is over r²SCAN+rVV10's modes of that motion, by our code's assignment, whatever their phase or intensity, so neither it nor a highest mode need be where a member's band peaks. The other methods' modes are matched to those. Anharmonicity, which these values lack, lowers a stretch of H by about 4%, or more if it's hydrogen-bonded. Against 27 measured bands of groups on oxides and nitrides, mostly as powders or films, r²SCAN+rVV10's wavenumbers (with anharmonicity for stretches of H, and otherwise harmonic) are a median 1.5% off, or 27 cm⁻¹, with 11 too high. 25 are within 6%, and the worst is 9% off. Of 24 differences of 20 cm⁻¹ or more between like bands, 19 have the right sign, and their median error is 60%. 2 more measured bands couldn't be matched with a calculated one. 1 hadn't finished, and couldn't turn the verdict. That missed our marks, which were a median of 2.5%, nine in ten within 6%, four signs in five, and differences to 50%."], "members": [{"member": "0", "r²SCAN+rVV10": 2953.0, "rev-vdW-DF2": 2872.0}, {"member": "1", "r²SCAN+rVV10": 2996.0, "rev-vdW-DF2": 2914.0, "PBEsol": 2925.0}, {"member": "2", "r²SCAN+rVV10": 2997.0, "rev-vdW-DF2": 2910.0, "PBEsol": 2915.0}], "agreement": {"margin": 10.0, "all methods": {"on_each_member's_sign": {"agree": 3, "disagree": 0}, "on_each_pair's_order": {"agree": 2, "disagree": 0, "too_close_to_tell": 1}}, "rev-vdW-DF2 against r²SCAN+rVV10": {"on_each_member's_sign": {"agree": 3, "disagree": 0}, "on_each_pair's_order": {"agree": 2, "disagree": 0, "too_close_to_tell": 1}, "mean_difference": -83.3, "mean_absolute_difference_as_percent_of_the_mean_size": 2.8, "mean_absolute_difference_in_changes_between_members_as_percent_of_their_mean_size": 13.6}, "PBEsol against r²SCAN+rVV10": {"on_each_member's_sign": {"agree": 2, "disagree": 0}, "on_each_pair's_order": {"agree": 0, "disagree": 0, "too_close_to_tell": 1}, "mean_difference": -76.5, "mean_absolute_difference_as_percent_of_the_mean_size": 2.6, "mean_absolute_difference_in_changes_between_members_as_percent_of_their_mean_size": null}}}, {"quantity": "the harmonic wavenumber of the mean C–H stretch of CH₃ on N, after the step, in cm⁻¹", "methods_and_checks": ["Plane-wave PAW DFT on slabs in VASP 6.6.1, with each method's force constants at its own minimum, for the atoms around the named group alone. In the quantity's name, M stands for an added group's central atom, A for one of the face's own atoms other than C, N, O or a chalcogen, and Hal for a halogen. A mean is over r²SCAN+rVV10's modes of that motion, by our code's assignment, whatever their phase or intensity, so neither it nor a highest mode need be where a member's band peaks. The other methods' modes are matched to those. Anharmonicity, which these values lack, lowers a stretch of H by about 4%, or more if it's hydrogen-bonded. Against 27 measured bands of groups on oxides and nitrides, mostly as powders or films, r²SCAN+rVV10's wavenumbers (with anharmonicity for stretches of H, and otherwise harmonic) are a median 1.5% off, or 27 cm⁻¹, with 11 too high. 25 are within 6%, and the worst is 9% off. Of 24 differences of 20 cm⁻¹ or more between like bands, 19 have the right sign, and their median error is 60%. 2 more measured bands couldn't be matched with a calculated one. 1 hadn't finished, and couldn't turn the verdict. That missed our marks, which were a median of 2.5%, nine in ten within 6%, four signs in five, and differences to 50%."], "members": [{"member": "0", "r²SCAN+rVV10": 3008.0, "rev-vdW-DF2": 2929.0}, {"member": "1", "r²SCAN+rVV10": 2998.0, "rev-vdW-DF2": 2919.0, "PBEsol": 2929.0}, {"member": "2", "r²SCAN+rVV10": 3032.0, "rev-vdW-DF2": 2949.0, "PBEsol": 2960.0}], "agreement": {"margin": 10.0, "all methods": {"on_each_member's_sign": {"agree": 3, "disagree": 0}, "on_each_pair's_order": {"agree": 2, "disagree": 0, "too_close_to_tell": 1}}, "rev-vdW-DF2 against r²SCAN+rVV10": {"on_each_member's_sign": {"agree": 3, "disagree": 0}, "on_each_pair's_order": {"agree": 2, "disagree": 0, "too_close_to_tell": 1}, "mean_difference": -80.3, "mean_absolute_difference_as_percent_of_the_mean_size": 2.7, "mean_absolute_difference_in_changes_between_members_as_percent_of_their_mean_size": 11.8}, "PBEsol against r²SCAN+rVV10": {"on_each_member's_sign": {"agree": 2, "disagree": 0}, "on_each_pair's_order": {"agree": 1, "disagree": 0}, "mean_difference": -70.5, "mean_absolute_difference_as_percent_of_the_mean_size": 2.3, "mean_absolute_difference_in_changes_between_members_as_percent_of_their_mean_size": 8.8}}}, {"quantity": "the harmonic wavenumber of the mean umbrella of CH₃ on N, after the step, in cm⁻¹", "methods_and_checks": ["Plane-wave PAW DFT on slabs in VASP 6.6.1, with each method's force constants at its own minimum, for the atoms around the named group alone. In the quantity's name, M stands for an added group's central atom, A for one of the face's own atoms other than C, N, O or a chalcogen, and Hal for a halogen. A mean is over r²SCAN+rVV10's modes of that motion, by our code's assignment, whatever their phase or intensity, so neither it nor a highest mode need be where a member's band peaks. The other methods' modes are matched to those. Anharmonicity, which these values lack, lowers a stretch of H by about 4%, or more if it's hydrogen-bonded. Against 27 measured bands of groups on oxides and nitrides, mostly as powders or films, r²SCAN+rVV10's wavenumbers (with anharmonicity for stretches of H, and otherwise harmonic) are a median 1.5% off, or 27 cm⁻¹, with 11 too high. 25 are within 6%, and the worst is 9% off. Of 24 differences of 20 cm⁻¹ or more between like bands, 19 have the right sign, and their median error is 60%. 2 more measured bands couldn't be matched with a calculated one. 1 hadn't finished, and couldn't turn the verdict. That missed our marks, which were a median of 2.5%, nine in ten within 6%, four signs in five, and differences to 50%."], "members": [{"member": "0", "r²SCAN+rVV10": 1439.0, "rev-vdW-DF2": 1399.0}, {"member": "1", "r²SCAN+rVV10": 1443.0, "rev-vdW-DF2": 1403.0, "PBEsol": 1382.0}, {"member": "2", "r²SCAN+rVV10": 1441.0, "rev-vdW-DF2": 1401.0, "PBEsol": 1376.0}], "agreement": {"margin": 10.0, "all methods": {"on_each_member's_sign": {"agree": 3, "disagree": 0}, "on_each_pair's_order": {"agree": 0, "disagree": 0, "too_close_to_tell": 3}}, "rev-vdW-DF2 against r²SCAN+rVV10": {"on_each_member's_sign": {"agree": 3, "disagree": 0}, "on_each_pair's_order": {"agree": 0, "disagree": 0, "too_close_to_tell": 3}, "mean_difference": -40.0, "mean_absolute_difference_as_percent_of_the_mean_size": 2.8, "mean_absolute_difference_in_changes_between_members_as_percent_of_their_mean_size": null}, "PBEsol against r²SCAN+rVV10": {"on_each_member's_sign": {"agree": 2, "disagree": 0}, "on_each_pair's_order": {"agree": 0, "disagree": 0, "too_close_to_tell": 1}, "mean_difference": -63.0, "mean_absolute_difference_as_percent_of_the_mean_size": 4.4, "mean_absolute_difference_in_changes_between_members_as_percent_of_their_mean_size": null}}}, {"quantity": "the harmonic wavenumber of the mean umbrella of CH₃ on C, after the step, in cm⁻¹", "methods_and_checks": ["Plane-wave PAW DFT on slabs in VASP 6.6.1, with each method's force constants at its own minimum, for the atoms around the named group alone. In the quantity's name, M stands for an added group's central atom, A for one of the face's own atoms other than C, N, O or a chalcogen, and Hal for a halogen. A mean is over r²SCAN+rVV10's modes of that motion, by our code's assignment, whatever their phase or intensity, so neither it nor a highest mode need be where a member's band peaks. The other methods' modes are matched to those. Anharmonicity, which these values lack, lowers a stretch of H by about 4%, or more if it's hydrogen-bonded. Against 27 measured bands of groups on oxides and nitrides, mostly as powders or films, r²SCAN+rVV10's wavenumbers (with anharmonicity for stretches of H, and otherwise harmonic) are a median 1.5% off, or 27 cm⁻¹, with 11 too high. 25 are within 6%, and the worst is 9% off. Of 24 differences of 20 cm⁻¹ or more between like bands, 19 have the right sign, and their median error is 60%. 2 more measured bands couldn't be matched with a calculated one. 1 hadn't finished, and couldn't turn the verdict. That missed our marks, which were a median of 2.5%, nine in ten within 6%, four signs in five, and differences to 50%."], "members": [{"member": "0", "r²SCAN+rVV10": 1390.0, "rev-vdW-DF2": 1353.0}, {"member": "1", "r²SCAN+rVV10": 1389.0, "rev-vdW-DF2": 1354.0, "PBEsol": 1330.0}, {"member": "2", "r²SCAN+rVV10": 1387.0, "rev-vdW-DF2": 1349.0, "PBEsol": 1328.0}], "agreement": {"margin": 10.0, "all methods": {"on_each_member's_sign": {"agree": 3, "disagree": 0}, "on_each_pair's_order": {"agree": 0, "disagree": 0, "too_close_to_tell": 3}}, "rev-vdW-DF2 against r²SCAN+rVV10": {"on_each_member's_sign": {"agree": 3, "disagree": 0}, "on_each_pair's_order": {"agree": 0, "disagree": 0, "too_close_to_tell": 3}, "mean_difference": -36.7, "mean_absolute_difference_as_percent_of_the_mean_size": 2.6, "mean_absolute_difference_in_changes_between_members_as_percent_of_their_mean_size": null}, "PBEsol against r²SCAN+rVV10": {"on_each_member's_sign": {"agree": 2, "disagree": 0}, "on_each_pair's_order": {"agree": 0, "disagree": 0, "too_close_to_tell": 1}, "mean_difference": -59.0, "mean_absolute_difference_as_percent_of_the_mean_size": 4.3, "mean_absolute_difference_in_changes_between_members_as_percent_of_their_mean_size": null}}}, {"quantity": "the harmonic wavenumber of the mean scissor of CH₂ on C and N, after the step, in cm⁻¹", "methods_and_checks": ["Plane-wave PAW DFT on slabs in VASP 6.6.1, with each method's force constants at its own minimum, for the atoms around the named group alone. In the quantity's name, M stands for an added group's central atom, A for one of the face's own atoms other than C, N, O or a chalcogen, and Hal for a halogen. A mean is over r²SCAN+rVV10's modes of that motion, by our code's assignment, whatever their phase or intensity, so neither it nor a highest mode need be where a member's band peaks. The other methods' modes are matched to those. Anharmonicity, which these values lack, lowers a stretch of H by about 4%, or more if it's hydrogen-bonded. Against 27 measured bands of groups on oxides and nitrides, mostly as powders or films, r²SCAN+rVV10's wavenumbers (with anharmonicity for stretches of H, and otherwise harmonic) are a median 1.5% off, or 27 cm⁻¹, with 11 too high. 25 are within 6%, and the worst is 9% off. Of 24 differences of 20 cm⁻¹ or more between like bands, 19 have the right sign, and their median error is 60%. 2 more measured bands couldn't be matched with a calculated one. 1 hadn't finished, and couldn't turn the verdict. That missed our marks, which were a median of 2.5%, nine in ten within 6%, four signs in five, and differences to 50%."], "members": [{"member": "0", "r²SCAN+rVV10": 1495.0, "rev-vdW-DF2": 1450.0}, {"member": "1", "r²SCAN+rVV10": 1478.0, "rev-vdW-DF2": 1434.0, "PBEsol": 1411.0}], "agreement": {"margin": 10.0, "all methods": {"on_each_member's_sign": {"agree": 2, "disagree": 0}, "on_each_pair's_order": {"agree": 1, "disagree": 0}}, "rev-vdW-DF2 against r²SCAN+rVV10": {"on_each_member's_sign": {"agree": 2, "disagree": 0}, "on_each_pair's_order": {"agree": 1, "disagree": 0}, "mean_difference": -44.5, "mean_absolute_difference_as_percent_of_the_mean_size": 3.0, "mean_absolute_difference_in_changes_between_members_as_percent_of_their_mean_size": 5.9}}}, {"quantity": "the harmonic wavenumber of the highest heavy-atom stretch of OH on A, after the step, in cm⁻¹", "methods_and_checks": ["Plane-wave PAW DFT on slabs in VASP 6.6.1, with each method's force constants at its own minimum, for the atoms around the named group alone. In the quantity's name, M stands for an added group's central atom, A for one of the face's own atoms other than C, N, O or a chalcogen, and Hal for a halogen. A mean is over r²SCAN+rVV10's modes of that motion, by our code's assignment, whatever their phase or intensity, so neither it nor a highest mode need be where a member's band peaks. The other methods' modes are matched to those. Anharmonicity, which these values lack, lowers a stretch of H by about 4%, or more if it's hydrogen-bonded. Against 27 measured bands of groups on oxides and nitrides, mostly as powders or films, r²SCAN+rVV10's wavenumbers (with anharmonicity for stretches of H, and otherwise harmonic) are a median 1.5% off, or 27 cm⁻¹, with 11 too high. 25 are within 6%, and the worst is 9% off. Of 24 differences of 20 cm⁻¹ or more between like bands, 19 have the right sign, and their median error is 60%. 2 more measured bands couldn't be matched with a calculated one. 1 hadn't finished, and couldn't turn the verdict. That missed our marks, which were a median of 2.5%, nine in ten within 6%, four signs in five, and differences to 50%."], "members": [{"member": "1", "note": "Here it's the highest heavy-atom stretch of OH on Si.", "r²SCAN+rVV10": 914.0, "rev-vdW-DF2": 885.0, "PBEsol": 896.0}, {"member": "2", "note": "Here it's the highest heavy-atom stretch of OH on Si.", "r²SCAN+rVV10": 1027.0, "rev-vdW-DF2": 1008.0, "PBEsol": 1016.0}], "agreement": {"margin": 10.0, "all methods": {"on_each_member's_sign": {"agree": 2, "disagree": 0}, "on_each_pair's_order": {"agree": 1, "disagree": 0}}, "rev-vdW-DF2 against r²SCAN+rVV10": {"on_each_member's_sign": {"agree": 2, "disagree": 0}, "on_each_pair's_order": {"agree": 1, "disagree": 0}, "mean_difference": -24.0, "mean_absolute_difference_as_percent_of_the_mean_size": 2.5, "mean_absolute_difference_in_changes_between_members_as_percent_of_their_mean_size": 8.8}, "PBEsol against r²SCAN+rVV10": {"on_each_member's_sign": {"agree": 2, "disagree": 0}, "on_each_pair's_order": {"agree": 1, "disagree": 0}, "mean_difference": -14.5, "mean_absolute_difference_as_percent_of_the_mean_size": 1.5, "mean_absolute_difference_in_changes_between_members_as_percent_of_their_mean_size": 6.2}}}]}